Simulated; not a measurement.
{"formula": "C18H14N4OS", "space_group": "P2_1", "property": "Bader charges", "method": {"name": "r²SCAN+rVV10, with Bader's analysis of the density", "program": "our DFT code", "known_error": "In our tests on over 100 crystals, our DFT code's and VASP's mean charges of an element differed by 0.01 e in the median, and by about 0.3 e at most, in perchlorates, where our DFT code's match a calculation with all the electrons."}, "notes": ["Sites are numbered by element in the order of the structure's list, and are given only where an element's atoms differ by 0.05 e or more.", "A Bader charge is not an oxidation state: in a salt it's usually smaller, and in an alloy it also counts how the atoms share the space.", "Our own script averages the atoms' charges, and gives any maximum of the density on a bond between two like atoms of a non-metal or metalloid to those atoms.", "The remaining notes are on the crystal's structure and ground state.", "In a crystal of molecules, the gap in r²SCAN+rVV10 was typically 35 to 45% narrower than by G₀W₀ in our tests."], "structure": {"cell": {"a": 7.966, "b": 10.164, "c": 9.803, "beta": 107.33}, "sites": [["C", "2a", 0.0097, 0, 0.2757], ["C", "2a", 0.0478, 0.6996, 0.2537], ["C", "2a", 0.1194, 0.3238, 0.0819], ["C", "2a", 0.1212, 0.6029, 0.7588], ["C", "2a", 0.1212, 0.6999, 0.6576], ["C", "2a", 0.1298, 0.4217, 0.9718], ["C", "2a", 0.1478, 0.4983, 0.3982], ["C", "2a", 0.1836, 0.6077, 0.3237], ["C", "2a", 0.2497, 0.6024, 0.8938], ["C", "2a", 0.2485, 0.7966, 0.6901], ["C", "2a", 0.2819, 0.4154, 0.47], ["C", "2a", 0.2854, 0.8256, 0.1999], ["C", "2a", 0.3335, 0.9494, 0.1396], ["C", "2a", 0.3584, 0.6324, 0.3236], ["C", "2a", 0.3811, 0.6994, 0.9231], ["C", "2a", 0.3789, 0.7956, 0.8227], ["C", "2a", 0.4544, 0.4395, 0.4678], ["C", "2a", 0.4927, 0.5467, 0.3963], ["H", "2a", -0.0032, 0.3351, 0.1096], ["H", "2a", 0.0141, 0.4827, 0.4], ["H", "2a", 0.0197, 0.6975, 0.5554], ["H", "2a", 0.1237, 0.2236, 0.0428], ["H", "2a", 0.2293, 0.3397, 0.1774], ["H", "2a", 0.2555, 0.3324, 0.53], ["H", "2a", 0.2462, 0.873, 0.6129], ["H", "2a", 0.2484, 0.9706, 0.032], ["H", "2a", 0.3267, 0.0327, 0.2085], ["H", "2a", 0.3741, 0.0679, 0.6042], ["H", "2a", 0.4686, 0.9395, 0.1374], ["H", "2a", 0.4409, 0.874, 0.4763], ["H", "2a", 0.4782, 0.8724, 0.8478], ["H", "2a", 0.481, 0.6981, 0.0261], ["O", "2a", 0.1218, 0.9818, 0.3898], ["N", "2a", 0.0005, 0.9159, 0.1589], ["N", "2a", 0.1101, 0.807, 0.1937], ["N", "2a", 0.2503, 0.511, 0.9985], ["N", "2a", 0.4044, 0.7401, 0.2581], ["S", "2a", 0.1638, 0.188, 0.7568]], "relaxed_in": "r²SCAN+rVV10", "starting_structure": "a measured one from the Crystallography Open Database"}, "values": {"mean_charges_e": {"C": 0.24, "H": 0.08, "O": -1.22, "N": -1.09, "S": 0.1}, "charges_of_unlike_sites_e": {"C1": 1.4, "C2": 0.03, "C3": -0.02, "C4": -0.03, "C5": -0.03, "C6": 1.17, "C7": -0.02, "C8": 0.0, "C9": 0.45, "C10": -0.03, "C11": -0.03, "C12": 1.16, "C13": -0.01, "C14": 0.48, "C15": -0.04, "C16": -0.05, "C17": -0.04, "C18": -0.02, "H1": 0.06, "H2": 0.1, "H3": 0.09, "H4": 0.05, "H5": 0.08, "H6": 0.08, "H7": 0.09, "H8": 0.05, "H9": 0.06, "H10": 0.1, "H11": 0.08, "H12": 0.08, "H13": 0.09, "H14": 0.1, "N1": -0.89, "N2": -0.88, "N3": -1.3, "N4": -1.3}, "mean_basin_volumes_Å3": {"C": 10.0, "H": 6.4, "O": 17.6, "N": 12.6, "S": 32.3}}, "ground_state": {"method": "r²SCAN+rVV10", "program": "our DFT code", "energy_above_hull_meV_per_atom": 223, "magnetic_order": "none"}, "notes_on_the_results": {"notes": ["The basins leave out 3% of the cell, where the density is under 0.001 electrons per bohr³."]}, "run_times": {"this_property": ["Our DFT code, r²SCAN+rVV10 single point with Bader charges (76 atoms, 60 k-points): 99 s on 16 vCPUs (Intel Xeon)."]}}